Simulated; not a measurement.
{"formula": "BaYAgTe3", "space_group": "Cmcm", "property": "point defect", "of": {"defect": "Zr on Y's site"}, "method": {"name": "r²SCAN+rVV10 supercell at one k-point, searched from several starting structures in PBEsol, corrected for its size, and set against HSE06's band edges", "program": "VASP 6.6.1, with our DFT code for the band edges and the permittivity, and pydefect 0.10.1 for the correction", "known_error": "Twenty donors' levels were 0.15 eV from measured ones on average, but the seven deeper than 0.1 eV were 0.4 off and the worst 1.4; formation energies were 0.5 eV off for Schottky and Frenkel pairs, nearly all in halides, and a like calculation of neutral oxygen vacancies was 0.8 eV off."}, "notes": ["Charges from +1 to −1 were calculated, in a supercell of 48 atoms whose images lie 10.1 Å apart. There, at one mean-value k-point, away from Γ, VASP relaxed eleven defect structures with PBEsol, and then, with r²SCAN+rVV10, the best at each charge that the defect held. A relaxation stops, often at its first step in the second functional, once it is predicted to gain under 4 meV more in the first or 8 meV in the second, and that gain is counted. One that runs out of steps may have up to 50 meV left. The size correction (after Kumagai and Oba) uses a static permittivity of 13.5 to 16.9 by axis.", "Where Zr has a partly filled d or f shell, its levels are less sure, since r²SCAN misplaces such a shell.", "Only the nearest neighbours are listed, so longer bonds may be left out.", "The remaining notes are on the crystal's structure and ground state.", "r²SCAN+rVV10 puts Cu's and Ag's filled d levels too high, so such a compound's gap is typically 0.6 to 1.1 eV too narrow, and can close.", "With spin–orbit coupling a gap in r²SCAN+rVV10 is usually too narrow, so it needn't be nearer the real one than the gap without."], "structure": {"cell": {"a": 4.505, "b": 14.955, "c": 11.417}, "sites": [["Ag", "4c", 0, 0.4683, 0.25], ["Ba", "4c", 0, 0.7551, 0.25], ["Y", "4a", 0, 0, 0], ["Te", "4c", 0, 0.0797, 0.25], ["Te", "8f", 0, 0.3608, 0.0509]], "relaxed_in": "r²SCAN+rVV10", "starting_structure": "a measured one from the Crystallography Open Database"}, "values": {"host_band_gap_eV": 1.36, "stable_charges": [1, 0], "further_charges_may_be_stable": true, "transition_levels": [{"charges": "+1/0", "above_valence_band_eV": 0.84, "below_conduction_band_eV": 0.52, "kind": "electron localised at the defect"}], "formation_energy_with_fermi_level_at_valence_band_top_eV": {"+1": -0.17, "0": 0.68, "-1": 2.22}, "formation_energy_with_fermi_level_in_mid_gap_eV": 0.51, "growth_for_these_energies": {"favours_the_defect": "most", "chemical_potentials_from_elements_at_0_K_eV": {"Zr": -2.47, "Y": -4.02}, "in_equilibrium_with": ["elemental Ag", "solid BaZrTe₃ from Alexandria"]}, "unpaired_electrons": {"+1": 0, "0": 1}, "capture_of_a_carrier": {"charge_before": 0, "captures": "hole", "zero_phonon_line_eV": 0.84, "relaxation_energy_eV": 0.21, "mean_phonon_energy_meV": 15, "huang_rhys_factor": 14.2, "classical_barrier_to_nonradiative_capture_eV": 0.48, "emission_peak_if_radiative_eV": 0.64, "emission_width_at_300_K_eV": 0.25}}, "ground_state": {"method": "r²SCAN+rVV10", "program": "our DFT code", "energy_above_hull_meV_per_atom": 0, "magnetic_order": "none"}, "notes_on_the_results": {"notes": ["Aligned by the mean electrostatic potential, HSE06's valence-band top lies 0.25 eV below r²SCAN+rVV10's, and its conduction-band bottom 0.11 eV above r²SCAN+rVV10's, whose gap is 1.01 eV with the supercell's settings. These values leave out spin–orbit coupling, which narrows the ground state's gap by 0.23 eV. Unless it is said below, a deep level stays put while those edges move, so its depth changes by that edge's shift.", "At the level (+1/0) the electron is localised on a single Zr (one with 6 Te neighbours). Its energy is taken from the orbital that it fills, in the distorted cell with that orbital empty, since r²SCAN would spread it out, and moves with the conduction-band bottom from r²SCAN to HSE06. It isn't known whether the defect can turn negative, since no starting structure put a second electron into the first one's distortion.", "At a charge of +1, it has 6 Te at 2.97 Å and 4 Ag at 3.68 Å, where Y had 6 Te at 3.09 to 3.12 Å and 4 Ag at 3.67 Å. At a charge of 0 the defect has the localised electron. 70% of its orbital is on one Zr. The Zr's 6 bonds to Te, of 2.97 Å, lengthen by between 0.01 and 0.06 Å.", "At a charge of 0 the defect can capture a hole from the valence-band top, which frees 0.84 eV. The atoms then move, by 2.4 amu^½ Å in mass-weighted distance, and give 0.21 eV to phonons, so the emission peaks at 0.64 eV. Of that relaxation, 0.11 eV is the correction for the cell's size, mostly for the ions' polarisation beyond it. The motion and its forces are only those within the cell. By the forces that set off that motion, the phonons' mean energy is 15 meV, and so the Huang–Rhys factor is 14. That makes the band 0.13 eV wide at half its height in the cold, and 0.25 eV at 300 K. The two states' parabolas cross 0.48 eV up, which is the classical barrier to capture without light. Any error in HSE06's gap passes into these energies. Stiff modes rule the phonons' mean energy, so the Huang–Rhys factor is a lower bound. In our tests in GaN, this method's emission peaks were 0.15 to 0.9 eV too low.", "With the Fermi level less than 0.17 eV above the valence-band top its energy is below zero, so it would form until it had pushed the Fermi level back."]}, "run_times": {"this_property": ["Our DFT code, r²SCAN single point, 2 runs (12 atoms): 11 s (24 k-points) and 41 s (120 k-points) on 4 vCPUs.", "Our DFT code, r²SCAN single point with band energies (12 atoms, 24 k-points, bands at 49 k-points): 8 s on 16 vCPUs (AMD EPYC).", "Our DFT code, r²SCAN single point with band energies, 2 runs (12 atoms): 25 s (24 k-points, bands at 8 k-points) and 41 s (81 k-points, bands at 4 k-points) on 4 vCPUs (Intel Xeon).", "Our DFT code, HSE06 single point (12 atoms, 48 k-points): 76 s on 32 vCPUs (AMD EPYC).", "Our DFT code, r²SCAN DFPT Γ-point phonons, permittivity and Born charges with their ground state (12 atoms, 81 k-points, further k-points of its own for the field's response): 1.9 min on 16 vCPUs (AMD EPYC).", "pydefect, finite-size charge corrections, 16 runs: 2 to 3 s each on 4 vCPUs, summing to 37 s.", "Its runs, timed or not, include those on the perfect crystal, and any on an element, but not those behind its hull of competing phases."]}}